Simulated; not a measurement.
{"formula": "Hf4CuC3", "space_group": "P6_3/mmc", "property": "Bader charges", "method": {"name": "r²SCAN, with Bader's analysis of the density", "program": "our DFT code", "known_error": "In our tests on over 100 crystals, our DFT code's and VASP's mean charges of an element differed by 0.01 e in the median, and by about 0.3 e at most, in perchlorates, where our DFT code's match a calculation with all the electrons."}, "notes": ["Sites are numbered by element in the order of the structure's list, and are given only where an element's atoms differ by 0.05 e or more.", "A Bader charge is not an oxidation state: in a salt it's usually smaller, and in an alloy it also counts how the atoms share the space.", "Our own script averages the atoms' charges, and gives any maximum of the density on a bond between two like atoms of a non-metal or metalloid to those atoms.", "Electrons between the atoms, as in an electride, count as an atom's unless the density has a maximum there.", "The values leave out spin–orbit coupling."], "structure": {"cell": {"a": 3.289, "c": 23.772}, "sites": [["Hf", "4e", 0, 0, 0.1651], ["Hf", "4f", "1/3", "2/3", 0.0547], ["Cu", "2c", "1/3", "2/3", 0.25], ["C", "2a", 0, 0, 0], ["C", "4f", "1/3", "2/3", 0.6145]], "relaxed_in": "r²SCAN", "starting_structure": "a calculated one from the Open Quantum Materials Database"}, "values": {"mean_charges_e": {"Hf": 1.89, "Cu": -1.2, "C": -2.12}, "charges_of_unlike_sites_e": {"Hf1": 1.76, "Hf2": 2.02}, "mean_basin_volumes_Å3": {"Hf": 12.2, "Cu": 20.9, "C": 13.9}}, "ground_state": {"method": "r²SCAN", "program": "our DFT code", "energy_above_hull_meV_per_atom": 86, "magnetic_order": "none"}, "run_times": {"this_property": ["Our DFT code, r²SCAN single point with Bader charges (16 atoms, 675 k-points): 25 s on 16 vCPUs (Intel Xeon)."]}}